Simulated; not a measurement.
{"formula": "Ti2Bi", "space_group": "I4/mmm", "property": "orbital make-up of the electronic states", "method": {"name": "r²SCAN, with Löwdin's projections of the states", "program": "our DFT code", "known_error": "In our tests on 61 crystals, our DFT code and VASP agreed within 0.05 eV on a centre and 1 point on a share nine times in ten, but another choice of orbitals often changes a share by 10 to 60% of itself, and typically moves a centre by 0.1 eV, or by 0.3 for an early metal's d and 0.7 for a metal's p."}, "notes": ["Our DFT code projects the states on free atoms' orbitals, made orthogonal by Löwdin's method, and our own script averages over energy, so counts and shares are approximate.", "A shell's centre is the mean energy of the middle 80% of its filled states, over all its element's atoms, and its marks are the means around their 10% and 90% points. Its count includes its share of the bonds, so a formally empty shell has one too.", "Energies are from the Fermi level, and states are counted down to −17 eV. A shell may have gaps between its marks, so its centre is a mean and needn't be a level. Weight in a distant band can pull a mark far out, and the centre too.", "Densities of states are of both spins, and are converged to about 5%, except beside narrow peaks and in dips. Those at the Fermi level are averaged over about 0.1 eV, so beside a steep edge they take in its tail.", "The rest of the states lies in shells that aren't named, such as most elements' outer s, or in no orbital, as between the atoms. Most metals' empty p shells aren't projected on, so their neighbours' counts and shares take in part of that weight.", "These states are calculated without spin–orbit coupling, which would split Bi 6p.", "The remaining notes are on the crystal's structure and ground state.", "A crystal with this formula and space group has been made, but this one began from another, predicted structure, and needn't have the same arrangement of atoms."], "caution": "The crystal's structure or ground state is in some doubt; see the notes after the results.", "structure": {"cell": {"a": 3.591, "c": 9.011}, "sites": [["Ti", "4e", 0, 0, 0.3307], ["Bi", "2a", 0, 0, 0]], "relaxed_in": "r²SCAN", "starting_structure": "a calculated one from the Open Quantum Materials Database"}, "values": {"filled_shells": {"Ti 3d": {"electrons_per_atom": 3.0, "centre_eV": -1.47, "lower_mark_eV": -4.1, "upper_mark_eV": -0.5}, "Bi 6s": {"electrons_per_atom": 1.6, "centre_eV": -11.98, "lower_mark_eV": -12.9, "upper_mark_eV": -8.8}, "Bi 6p": {"electrons_per_atom": 3.7, "centre_eV": -3.87, "lower_mark_eV": -5.7, "upper_mark_eV": -1.5}}, "states_at_the_fermi_level_per_eV_per_atom": 0.6, "mean_states_per_eV_per_atom_in_ranges_from_the_fermi_level": {"−1.5 to 0 eV": 1.05, "−0.3 to 0 eV": 0.33, "0 to 0.3 eV": 1.07, "0 to 1.5 eV": 1.19}, "shares_at_the_fermi_level_percent": {"Ti 3d": 91, "Bi 6p": 2, "Bi 6s": 1, "the rest": 6}, "states_at_the_fermi_level_per_eV_per_atom_of_its_element": {"Ti 3d": 0.81, "Bi 6s": 0.018, "Bi 6p": 0.042}}, "ground_state": {"method": "r²SCAN", "program": "our DFT code", "energy_above_hull_meV_per_atom": 61, "magnetic_order": "ferromagnetic"}, "notes_on_the_results": {"notes": ["Within 1.5 eV of the Fermi level the density of states, per eV and atom and averaged over about 0.1 eV, is highest (1.96) at −1.25 eV. It stays above half of that from −1.63 to −1.02 eV, which reaches beyond those 1.5 eV. Within 1.5 eV of the Fermi level it is lowest (0.29) at −0.20 eV.", "The remaining notes are on the crystal's structure and ground state.", "The crystal lies 61 meV per atom above another structure of this formula, one from the Materials Project in space group I4/mmm too but with its atoms arranged differently.", "DFT often gives a metal weak moments that the real one lacks, so this one's may not be real."]}, "run_times": {"this_property": ["Our DFT code, r²SCAN single point with density of states (3 atoms, 11×11×11 k-mesh, 20×20×20 k-mesh for the density of states, spin-polarised): 18 s on 16 vCPUs (AMD EPYC)."]}}